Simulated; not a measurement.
{"formula": "KNaGa2Cl8", "space_group": "R-3", "property": "spin–orbit splittings at the band edges", "method": {"name": "r²SCAN with spin–orbit coupling", "program": "dft", "known_error": "In our tests on 11 semiconductors with no atom heavier than tellurium, r²SCAN's split-off energies were typically 5% under the measured ones (in Carrier and Wei, arXiv:cond-mat/0403409), while its gaps are usually too narrow, and its spin splittings have had only one test against measurement (Sakano et al., arXiv:1205.3005)."}, "notes": ["The bands, and so the gap, were made self-consistent with spin–orbit coupling, with no atom moved.", "The crystal has an inversion, which with time reversal keeps every level twofold, so no band's spins are split.", "The remaining notes are on the crystal's structure and ground state.", "The gap of a halide in r²SCAN+rVV10 is typically 25 to 35% too narrow, by our tests."], "caution": "Some of these results are doubtful; see the notes after them.", "values": {"r²SCAN_gap_without_the_coupling_eV": 5.22, "r²SCAN_gap_with_the_coupling_eV": 5.19, "valence_top_at": "Γ", "conduction_bottom_at": "Γ", "valence_spin_splitting_meV": 0, "valence_spin_splitting_coefficient_α_eV_Å": 0, "conduction_spin_splitting_meV": 0, "conduction_spin_splitting_coefficient_α_eV_Å": 0}, "structure": {"cell": {"a": 6.355, "c": 26.858}, "sites": [["K", "3a", 0, 0, 0], ["Na", "3b", 0, 0, 0.5], ["Ga", "6c", 0, 0, 0.2523], ["Cl", "6c", 0, 0, 0.3334], ["Cl", "18f", -0.0065, 0.3542, 0.4394]], "relaxed_in": "r²SCAN+rVV10", "starting_structure": "a calculated one from the Alexandria database"}, "ground_state": {"method": "r²SCAN+rVV10", "program": "dft", "energy_above_hull_meV_per_atom": 4, "magnetic_order": "none"}, "notes_on_the_results": {"notes": ["Without the coupling, the valence edge at Γ has three levels within 127 meV. With it, the second pair of levels there lies 51 meV lower than the first, and the third 168 meV lower. The closest fit to one threefold level has a split-off energy of 83 meV. That doesn't count as a value, since without the coupling another level lies only 68 meV beyond them, and may be among those pairs.", "Without the coupling, the conduction edge isn't a threefold level that lies clear of the other bands, so it gets no split-off energy."]}, "run_times": {"this_property": ["r²SCAN single point, 2 runs (12 atoms): 5 s (32 k-points) and 22 s (196 k-points) on 4 vCPUs (Intel Xeon).", "r²SCAN single point with band energies, 2 runs (12 atoms, 32 k-points): 16 s (bands at 33 k-points) and 25 s (bands at 50 k-points) on 4 vCPUs (Intel Xeon).", "r²SCAN+SOC single point with band energies (12 atoms, 32 k-points, with a search for the band edges over many further k-points): 6 s on 16 vCPUs (Intel Xeon).", "Together these used 6.1 vCPU-minutes."]}}